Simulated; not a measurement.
{"formula": "Sr2CuO2(CO3)", "space_group": "I4/m", "property": "a calculation that gave no result", "of": {"calculation": "magnetocrystalline anisotropy", "settings": {"functional": "r2SCAN", "self-consistent": false}}, "method": {"name": "magnetocrystalline anisotropy, for the crystal as relaxed in r²SCAN+U (U = 3 eV on Cu)", "program": "dft"}, "notes": ["The remaining notes are on the crystal's structure and ground state.", "In our tests on ten oxides and oxychlorides of divalent Cu, the gap in r²SCAN with a U missed measured ones by 0.4 eV on average, and was from 1.0 too narrow to 0.4 too wide.", "r²SCAN+U can choose the wrong magnetic order, or give one to a crystal that really has none."], "structure": {"cell": {"a": 7.809, "c": 15.006}, "sites": [["Sr", "4e", 0, 0, 0.1284], ["Sr", "4e", 0, 0, 0.3516], ["Sr", "8g", 0, 0.5, 0.1357], ["Cu", "8f", 0.25, 0.25, 0.25], ["C", "8h", 0.2449, 0.2641, 0], ["O", "8h", 0.0789, 0.2659, 0], ["O", "16i", 0.0001, 0.2499, 0.2394], ["O", "16i", 0.1744, 0.2367, 0.4256]], "relaxed_in": "r²SCAN+U (U = 3 eV on Cu)", "starting_structure": "a calculated one from the Alexandria database"}, "ground_state": {"method": "r²SCAN+U", "program": "dft", "energy_above_hull_meV_per_atom": 19, "magnetic_order": "antiferromagnetic"}, "notes_on_the_results": {"notes": ["The anisotropy is not settled, since the spins' response to spin–orbit coupling could not be solved in second variation. Self-consistent runs, which don't need that response, weren't made."]}, "run_times": {"this_calculation": ["r²SCAN single point with force-theorem magnetic anisotropy, stopped by an error (36 atoms, 3×3×3 k-mesh, spin-polarised): 91 s on 16 vCPUs (Intel Xeon).", "r²SCAN single point, 2 runs (36 atoms, spin-polarised): 22 s (3×3×3 k-mesh) and 69 s (32 k-points) on 16 vCPUs.", "pymatgen, Ewald sums of magnetic dipoles: 1 s on 4 vCPUs (AMD EPYC).", "Together these used 49 vCPU-minutes."]}}